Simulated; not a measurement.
{"formula": "Ag2CdSiS4", "space_group": "Pmn2_1", "property": "vacancy", "of": {"defect": "Ag vacancy", "charge": 0}, "method": {"name": "r²SCAN supercell, relaxed in a fixed cell", "program": "dft", "known_error": "In 25 pure metals the vacancy's energy was 0.3 eV from the measured one on average and up to 1.1 eV off, and five vacancies other than O's in compounds with a gap were 0.2 to 1.1 eV too low; no alloy or metallic compound was checked, and of magnetic compounds only two oxides, whose O vacancies were 0.3 and 0.9 eV too high."}, "notes": ["It is in a supercell of 64 atoms that repeats every 12.3 Å.", "In the compound the chemical potential of Ag is at most its element's, and wherever it is lower, the vacancy costs less by as much.", "This functional tends to spread holes that may really be localised, with a distortion and a deep level, and no starting structure was made to localise one.", "Only the neutral defect was calculated, though in a crystal with a gap a charged one may cost less.", "The remaining notes are on the crystal's structure and ground state.", "r²SCAN puts Cu's and Ag's filled d levels too high, so such a compound's gap is typically 0.6 to 1.1 eV too narrow, and can close."], "caution": "Some of these results are doubtful; see the notes after them.", "values": {"formation_energy_with_its_atom_put_in_its_element_eV": 0.82, "the_same_with_no_atom_moved_eV": 1.06, "element_as": "fcc Ag (space group Fm-3m)", "change_of_net_moment_muB": null}, "structure": {"cell": {"a": 7.649, "b": 7.043, "c": 6.607}, "sites": [["Ag", "4b", 0.2397, 0.1732, 0], ["Cd", "2a", 0, 0.3631, 0.4813], ["Si", "2a", 0, 0.6766, 0.9833], ["S", "2a", 0, 0.3945, 0.8677], ["S", "2a", 0, 0.6814, 0.3056], ["S", "4b", 0.2263, 0.828, 0.8799]], "relaxed_in": "r²SCAN", "starting_structure": "a calculated one from the Materials Cloud three-dimensional crystals database, as copied in the data set Massive Atomic Diversity"}, "ground_state": {"method": "r²SCAN", "program": "dft", "energy_above_hull_meV_per_atom": 0, "magnetic_order": "none"}, "notes_on_the_results": {"notes": ["Relaxing moves the nearest atoms: 4 S by 0.15 Å inwards on average.", "It has no moment in this cell, where both spins share an odd number of electrons equally, though a lone vacancy would have at least one unpaired. The crystal's gap in r²SCAN is 1.52 eV, and the vacancy leaves 1.0 holes in the valence band or near it. Electrons or holes crowd the band of so small a cell, and an estimate of that, 0.14 eV, has been taken off the energy. Even so, the vacancy's energy can lie 0.5 eV from a lone one's.", "A learned potential (PET-OMat) gave DFT its first guess, and found no other low minimum by pushing the atoms around this vacancy."]}, "run_times": {"this_property": ["The learned potential PET-OMat, relaxations of a supercell with a vacancy (63 atoms, 1 defect position): 30 s on 16 vCPUs (Intel Xeon).", "r²SCAN relaxation in a fixed cell, 2 runs (4 k-points): 27 s (63 atoms, 4 steps) and 27 s (64 atoms, 5 steps) on 16 vCPUs (AMD EPYC).", "r²SCAN single point, 4 runs (63 atoms): from 15 s (4 k-points) to 47 s (16 k-points) on 16 vCPUs (AMD EPYC), summing to 2.1 min.", "r²SCAN single point, 2 runs (16 atoms): 10 s (16 k-points) and 21 s (64 k-points) on 4 vCPUs (AMD EPYC).", "Together these used 58 vCPU-minutes.", "Its runs, timed or not, include those on the perfect crystal, but not any shared ones behind its element's energy."]}}